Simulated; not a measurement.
{"formula": "Zr2Co2In", "space_group": "P4/mbm", "property": "electric field gradients and quadrupole couplings", "method": {"name": "r²SCAN", "program": "dft", "known_error": "In our tests on 74 crystals, none a known magnet or with a U, 83 quadrupole couplings lay typically 10% from the measured ones, but small ones can be far off, and in four salts with nearly degenerate d orbitals Fe's Mössbauer splittings were mostly 1.6 to 3 times too large."}, "notes": ["The gradients are for atoms at rest. Vzz is the tensor's principal value of largest size. A coupling is the size of eQVzz/h, for the isotope's tabulated quadrupole moment Q (Stone, IAEA, INDC(NDS)-0833, 2021).", "Spin–orbit coupling is left out, which can move the gradients at and beside In. In our tests it moved some heavy elements' by next to nothing, and Bi's in Bi₂Se₃ by over half.", "The gradients are those of the magnetic state, whose order, uneven filling of the orbitals or slight distortion can give a site a gradient or an asymmetry that the structure's symmetry forbids. Where it makes a site's atoms differ, the largest is given. An NQR line leaves out the hyperfine field of that order, which would split it.", "The remaining notes are on the crystal's structure and ground state.", "r²SCAN puts the magnetic metals Cr, Fe and Co too low in energy beside many of their compounds, so one that has been made can seem unstable, most of all where that element is among its competing phases.", "r²SCAN can give a metal moments that are too large, or that the real one lacks, and can choose the wrong order."], "caution": "Some of these results are doubtful; see the notes after them.", "structure": {"cell": {"a": 7.229, "c": 3.337}, "sites": [["Zr", "4g", 0.1738, 0.6738, 0], ["Co", "4h", 0.3827, 0.8827, 0.5], ["In", "2b", 0, 0, 0.5]], "relaxed_in": "r²SCAN", "starting_structure": "a calculated one from the Materials Project"}, "values": {"sites": {"Zr": {"Vzz_1e21_V_per_m2": 7.93, "asymmetry": 0.32, "isotope": "91Zr", "quadrupole_coupling_size_MHz": 33.7, "highest_NQR_line_MHz": 9.93}, "Co": {"Vzz_1e21_V_per_m2": -4.29, "asymmetry": 0.06, "isotope": "59Co", "quadrupole_coupling_size_MHz": 43.6, "highest_NQR_line_MHz": 9.33}, "In": {"Vzz_1e21_V_per_m2": 11.2, "asymmetry": 0.0, "Vzz_axis": "along c", "isotope": "115In", "quadrupole_coupling_size_MHz": 210, "highest_NQR_line_MHz": 34.9}}}, "ground_state": {"method": "r²SCAN", "program": "dft", "energy_above_hull_meV_per_atom": 1, "magnetic_order": "antiferromagnetic"}, "notes_on_the_results": {"notes": ["By Löwdin's projections, In's p orbital along the axis of Vzz holds 0.75 electrons, and the two across it 0.95 each on average. These counts move charge from anions to cations, so they compare only between sites with like neighbours, and to about 0.03 electron. They can explain a change of tens of percent in a gradient, but no smaller one.", "At Zr and Co, a coarser mesh of k-points may change the gradient by up to a quarter, or by 0.04 × 10²¹ V/m² where it is small."]}, "run_times": {"this_property": ["r²SCAN single point with electric field gradients, 2 runs (10 atoms, spin-polarised): 77 s (1,078 k-points) and 97 s (2,176 k-points) on 16 vCPUs.", "r²SCAN single point (10 atoms, 500 k-points, spin-polarised): 53 s on 16 vCPUs (Intel Xeon).", "Together these used 61 vCPU-minutes."]}}